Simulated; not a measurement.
{"formula": "LaCuSe2", "space_group": "P3m1", "property": "electric field gradients and quadrupole couplings", "method": {"name": "r²SCAN+rVV10", "program": "dft", "known_error": "In our tests on 74 crystals, 83 quadrupole couplings of various elements lay typically 10% from the measured ones, and within 25% four times in five, though small ones can be far off."}, "notes": ["The gradients are for atoms at rest. Vzz is the tensor's principal value of largest size. A coupling is the size of eQVzz/h, for the isotope's tabulated quadrupole moment Q (Stone, IAEA, INDC(NDS)-0833, 2021). A site's number counts its element's sites in the structure's order.", "The remaining notes are on the crystal's structure and ground state.", "r²SCAN+rVV10 puts Cu's and Ag's filled d levels too high, so such a compound's gap is typically 0.6 to 1.1 eV too narrow, and can close."], "structure": {"cell": {"a": 4.229, "c": 6.501}, "sites": [["La", "1a", 0, 0, 0], ["Cu", "1b", "1/3", "2/3", 0.3803], ["Se", "1b", "1/3", "2/3", 0.7518], ["Se", "1c", "2/3", "1/3", 0.2847]], "relaxed_in": "r²SCAN+rVV10", "starting_structure": "a calculated one from the Alexandria database"}, "values": {"sites": {"La": {"Vzz_1e21_V_per_m2": 1.58, "asymmetry": 0.0, "isotope": "139La", "quadrupole_coupling_size_MHz": 7.87, "highest_NQR_line_MHz": 1.69}, "Cu": {"Vzz_1e21_V_per_m2": -0.99, "asymmetry": 0.0, "Vzz_axis": "along c (towards a neighbouring Se)", "isotope": "63Cu", "quadrupole_coupling_size_MHz": 5.28, "highest_NQR_line_MHz": 2.64}, "Se1": {"Vzz_1e21_V_per_m2": 9.24, "asymmetry": 0.0}, "Se2": {"Vzz_1e21_V_per_m2": -12.8, "asymmetry": 0.0}}}, "ground_state": {"method": "r²SCAN+rVV10", "program": "dft", "energy_above_hull_meV_per_atom": 113, "magnetic_order": "none"}, "notes_on_the_results": {"notes": ["By Löwdin's projections, Cu's d orbitals hold 9.80 electrons, and dxy + dx²−y² − (dxz + dyz)/2 − dz² is +0.01, with z along the axis of Vzz. These counts move charge from anions to cations, so they compare only between sites with like neighbours, and to about 0.03 electron. A positive imbalance makes Vzz more positive, but uneven p orbitals, which aren't counted, often outweigh it.", "The remaining notes are on the crystal's structure and ground state.", "The crystal lies 113 meV per atom above another structure of this formula, a measured one (COD 1532579) in space group P2_1/c."]}, "run_times": {"this_property": ["r²SCAN+rVV10 single point with electric field gradients (4 atoms, 450 k-points): 20 s on 4 vCPUs (Intel Xeon).", "r²SCAN+rVV10 single point (4 atoms, 450 k-points): 21 s on 4 vCPUs (Intel Xeon).", "Together these used 2.7 vCPU-minutes."]}}